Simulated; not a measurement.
{"formula": "Nb4O5", "space_group": "P4_2/nmc", "property": "quasiparticle band gap", "method": {"name": "G₀W₀ from HSE06, without phonons or spin–orbit coupling", "program": "VASP 6.6.1", "known_error": "We have no test on such magnets, and in our tests on 15 magnetic insulators of 3d metals, G₀W₀ from HSE06 was within 0.45 eV of the measured gap, mostly an optical one, in five of divalent manganese, and 0.8 to 1.8 eV too wide in the others, but in one more, which r²SCAN leaves nearly without a gap, it was 1.1 eV too narrow."}, "notes": ["VASP gives the quasiparticle levels, in the ground state's magnetic order, and our own scripts extrapolate them in k-points and basis and interpolate them between k-points.", "The remaining notes are on the crystal's structure and ground state.", "r²SCAN can choose the wrong magnetic order, or give one to a crystal that really has none."], "caution": "The crystal's structure or ground state is in some doubt; see the notes after the results.", "structure": {"origin_choice": 2, "cell": {"a": 6.657, "c": 4.818}, "sites": [["Nb", "8g", 0.25, 0.046, 0.0456], ["O", "2a", 0.75, 0.25, 0.75], ["O", "8f", 0.5365, 0.4635, 0.25]], "relaxed_in": "r²SCAN", "starting_structure": "a measured one from the Crystallography Open Database"}, "values": {"band_gap_eV": null, "numerical_error_eV": 0.37}, "ground_state": {"method": "r²SCAN", "program": "our DFT code", "energy_above_hull_meV_per_atom": 14, "band_gap_eV": 0.3, "magnetic_order": "antiferromagnetic"}, "notes_on_the_results": {"notes": ["The gap is roughly 0.7 eV, but its numerical error is too large for it to be given as a value.", "By their charge within the atoms' spheres, at the nearest k-points that were calculated, the states at the top are 43% Nb d and 21% O p, and those at the bottom 53% Nb d. In these runs HSE06's own gap is 0.85 eV. The electrons' permittivity ε∞, in the RPA on HSE06's orbitals, is 10.0 on the finest mesh. The quasiparticles' weights Z are 0.75 at the top and 0.74 at the bottom.", "Convergence: meshes of 2 and 4 k-points, with the screening and the empty bands cut off at 100 eV, put the two edge states 0.64 eV apart. Extrapolating the mesh changes that by −0.03 eV, and extrapolating the basis by +0.08 eV. These steps are numerical, and only their sum is G₀W₀'s gap. The basis's effect was found by G₀W₀ from r²SCAN on a coarse mesh, in the chemical cell with parallel spins, with cutoffs of up to 380 eV, and carried to these states by a fit on their orbitals. The gap's numerical error is about ±0.37 eV, mostly from interpolating between the mesh's k-points.", "The remaining notes are on the crystal's structure and ground state.", "In r²SCAN, a gap as narrow as this crystal's is often half the real one, or less."]}, "run_times": {"this_property": ["Our DFT code, HSE06 single point with band energies, 2 runs (36 atoms, 45 k-points, bands at 7 k-points, spin-polarised): 1.7 to 1.8 min each on 32 vCPUs (AMD EPYC).", "Our DFT code, PBEsol+U single point (36 atoms, 12 k-points, spin-polarised): 14 s on 4 vCPUs (Intel Xeon 6975P-C).", "Our DFT code, HSE06 single point (36 atoms, 45 k-points, spin-polarised): 10 min on 16 vCPUs (AMD EPYC)."]}}